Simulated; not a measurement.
{"formula": "ZrTa14Nb", "space_group": "Cmmm", "property": "Bader charges", "method": {"name": "r²SCAN, with Bader's analysis of the density", "program": "our DFT code", "known_error": "In our tests on over 100 crystals, our DFT code's and VASP's mean charges of an element differed by 0.01 e in the median, and by about 0.3 e at most, in perchlorates, where our DFT code's match a calculation with all the electrons."}, "notes": ["Sites are numbered by element in the order of the structure's list, and are given only where an element's atoms differ by 0.05 e or more.", "A Bader charge is not an oxidation state: in a salt it's usually smaller, and in an alloy it also counts how the atoms share the space.", "Our own script averages the atoms' charges, and gives any maximum of the density on a bond between two like atoms of a non-metal or metalloid to those atoms.", "Electrons between the atoms, as in an electride, count as an atom's unless the density has a maximum there.", "The values leave out spin–orbit coupling."], "structure": {"cell": {"a": 6.631, "b": 9.396, "c": 9.388}, "sites": [["Zr", "2a", 0, 0, 0], ["Ta", "2c", 0.5, 0, 0.5], ["Ta", "2d", 0, 0, 0.5], ["Ta", "4e", 0.25, 0.25, 0], ["Ta", "4f", 0.25, 0.25, 0.5], ["Ta", "8n", 0, 0.2475, 0.2518], ["Ta", "8o", 0.2559, 0, 0.2548], ["Nb", "2b", 0.5, 0, 0]], "relaxed_in": "r²SCAN", "starting_structure": "a calculated one from the Alexandria database"}, "values": {"mean_charges_e": {"Zr": 0.94, "Ta": -0.07, "Nb": 0.08}, "charges_of_unlike_sites_e": {"Ta1": 0.0, "Ta2": 0.03, "Ta3": -0.22, "Ta4": 0.02, "Ta5": -0.07, "Ta6": -0.09}, "mean_basin_volumes_Å3": {"Zr": 14.8, "Ta": 18.6, "Nb": 17.6}}, "ground_state": {"method": "r²SCAN", "program": "our DFT code", "energy_above_hull_meV_per_atom": 48, "magnetic_order": "none"}, "run_times": {"this_property": ["Our DFT code, r²SCAN single point with Bader charges (16 atoms, 768 k-points): 67 s on 16 vCPUs (Intel Xeon)."]}}